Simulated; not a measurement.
{"step": "MoO2(acac)2* + O* → MoO2(acac)* + CH3C(O)2CHC(CH3)O*", "abbreviations": {"acac": "acetylacetonate, C5H7O2"}, "face": "Mo(321)", "about": "Part of a network of reactions for the thermal atomic layer deposition of Mo on itself. The slab was cut from the crystal at rev-vdW-DF2's lattice (a = 3.149 Å), and is 8.2 Å thick, with its lowest 45% of atoms held. It has narrow (110) terraces, between close-packed steps. In rev-vdW-DF2's tests of this slab with Cl, CO and an adatom, a finer k-mesh than the energies' moved an energy of adsorption by up to 0.02 eV (0.9%), a wider cell (where the site was the same) by 0.010 eV (0.5%), and more held layers by 0.007 eV (0.4%), where the percentages are of those energies' mean size.", "method": "Plane-wave PAW DFT in our DFT code. rev-vdW-DF2 made the structures and vibrations, from starts that learned potentials proposed, and r²SCAN+rVV10, optB88-vdW and RPBE are single points on those structures. optB88-vdW is close kin to rev-vdW-DF2, so their agreement shows little, and RPBE has no dispersion, so it binds large fragments too weakly. A star marks what is adsorbed. Each fragment is alone in its cell on a clean face, where a film that grows is crowded and rough. Energies are electronic, with no zero-point energy unless they say so. The slab is Mo99, with its lowest 45 atoms held, in a cell of 1.67 nm² by 27.5 Å, with a dipole correction. Its k-mesh is 2×2 shifted for structures and 2×2 shifted for energies, which are extrapolated from a Gaussian smearing of 0.2 eV. Each energy had a search for lower electronic states. rev-vdW-DF2's also tested for a magnet, and the other methods have spin only where it found one. Wavenumbers are with the slab held still, so by the reduced mass the stretch of a bond to one of its atoms is too low, by up to about half where that atom is much the lighter. Reactants and products are each at their lowest found, and apart, from runs that aren't among those timed here. For a metal complex that any cycle doses, a whole silane, H2, O2, O3 and N2O, that is only among the forms in which it lands from the gas. Atoms count as bonded within 1.22 times the sum of their covalent radii plus 0.1 Å, and hollows of different stacking aren't told apart.", "search": "The learned potential PET-MAD began 64 scans, and refined the lowest. Another learned potential climbed from 32 copies of the lowest tops. A second search began from a low pose of MoO2(acac)2* that DFT had relaxed. DFT tried 4 of the lowest paths, and a lower one may exist. Moves between sites and conformers are taken to be faster than the step. One calculator jumped between all these structures, which is the likely cause of any warning on its trajectory's energy.", "known_errors": ["Against 15 barriers of small molecules on Ru, Rh, Ir and NiAl, derived from measurements (three are those of functionals that match molecular beams, one of them RPBE), the mean absolute error was 0.41 eV (46% of the mean size) in rev-vdW-DF2, 0.50 (55%) in r²SCAN+rVV10, 0.35 (39%) in optB88-vdW and 0.16 (18%) in RPBE. On average rev-vdW-DF2 put the 7 from the gas 0.56 eV (77%) too low, the 5 splittings on the surface 0.29 eV (31%) too low and the 3 recombinations 0.28 eV (22%) too high. In rev-vdW-DF2, 29 differences between them of over 0.2 eV (0.87 on average) were 58% off, and 86% had the right sign. So rev-vdW-DF2 missed our pass mark (0.2 eV and 25%, with differences under 50% off and 85% right in sign). RPBE met it. Trends between faces are barely tested. No measured case had a halogen, a precursor or a large ligand, or was on Mo or a silicide.", "In all 26 whole reactions that were checked against tabulated enthalpies (of metal halides, carbonyls and RuO₄), all four methods put the way from the gaseous precursor to the film too far uphill, by a mean 1.6 to 1.9 eV a molecule (47% to 57% of the mean size). Their spread doesn't show this error, and how it's shared among the steps is unknown.", "A random 162 steps were searched again on PET-MAD alone, about three times as hard and from another seed. In rev-vdW-DF2 its top was over 0.1 eV lower (about 14% of a typical barrier) in 24, and that much higher in 11. Only 10 of the lower ones were converged saddles that lead to the products, and those were at most 0.5 eV lower.", "As a test of the program alone, VASP made r²SCAN+rVV10 single points on the same structures for 1099 steps of smaller fragments without spin. Its barriers differed from our DFT code's by a mean 0.004 eV (0.6% of their mean size), and by at most 0.03."], "outcome": "The top is a saddle that was converged on DFT's forces, with a negative curvature along its mode. DFT relaxations from its two sides gave the structures before and after it. Those could stop at 0.05 eV/Å, so either may be a shelf and no true minimum. It's the highest point of a path of several stages, not all of which DFT followed.", "reaction_energy_eV": {"rev-vdW-DF2": -0.61, "r²SCAN+rVV10": -0.78, "optB88-vdW": -0.55, "RPBE": -0.43, "range": "0.35 eV, 59% of their mean size (0.23 eV without RPBE)", "signs": "agree"}, "in_rev-vdW-DF2": {"apart": {"MoO2(acac)2*": "Mo to 6 Mo; O to 2 Mo (×3); C to 1 Mo; C to 3 Mo; H to 1 Mo; C to 2 Mo; O to 3 Mo", "O*": "O to 3 Mo", "MoO2(acac)*": "Mo to 6 Mo; C to 2 Mo (×2); O to 1 Mo (×2); C to 1 Mo (×2); H to 1 Mo; O to 2 Mo; O to 3 Mo", "CH3C(O)2CHC(CH3)O*": "O to 2 Mo (×3)"}, "along_the_path": {"before": {"eV_against_the_top_on_the_structures_mesh": -0.22, "parting_Mo1–O21_Å": 2.72, "forming_C24–O32_Å": 1.56, "bonded": "Mo to 6 Mo; O to 2 Mo (×3); O to 1 Mo; C to 1 Mo; O to 3 Mo (×2)"}, "top": {"eV_against_the_top_on_the_structures_mesh": 0.0, "parting_Mo1–O21_Å": 3.41, "forming_C24–O32_Å": 1.52, "bonded": "Mo to 6 Mo; O to 2 Mo (×3); O to 1 Mo; C to 1 Mo (×2); O to 3 Mo (×2)"}, "after": {"eV_against_the_top_on_the_structures_mesh": -0.1, "parting_Mo1–O21_Å": 3.74, "forming_C24–O32_Å": 1.53, "bonded": "Mo to 6 Mo; O to 2 Mo (×4); C to 1 Mo (×2); C to 2 Mo; O to 3 Mo (×2)"}}, "at_the_top": {"bonds_to_the_slab_Å": {"Mo1–Mo(s)": [2.53, 2.63, 2.74, 2.76, 3.17, 3.28], "O15–Mo(s)": [2.1, 2.32], "O21–Mo(s)": [2.13], "C22–Mo(s)": [2.34], "C24–Mo(s)": [2.64], "O29–Mo(s)": [2.25, 2.28], "O30–Mo(s)": [1.95, 2.13], "O31–Mo(s)": [2.06, 2.08, 2.22], "O32–Mo(s)": [2.12, 2.12, 2.25]}, "own_bonds_Å": {"C2–C6": 1.5, "Mo1–O7": 2.07, "C6–O7": 1.28, "C6–C8": 1.41, "C8–C10": 1.39, "C10–C11": 1.5, "C10–O15": 1.32, "C16–C20": 1.51, "C20–O21": 1.3, "C20–C22": 1.43, "C22–C24": 1.55, "C24–C25": 1.52, "C24–O29": 1.38, "Mo1–O30": 2.11, "Mo1–O31": 2.07, "C24–O32": 1.52}, "bader_charge_e": -3.91, "bader_charges_e": {"Mo1": 0.96, "C2": 0.02, "C6": 0.78, "O7": -1.14, "C8": -0.02, "C10": 0.65, "C11": 0.01, "O15": -1.19, "C16": 0.01, "C20": 0.68, "O21": -1.17, "C22": -0.25, "C24": 0.9, "C25": 0.02, "O29": -1.13, "O30": -1.08, "O31": -1.11, "O32": -1.07}, "work_function_eV": {"clean": 4.46, "with_it": 3.48}, "d_band_centre_of_the_bonded_atoms_when_clean_eV": -0.19, "largest_move_of_a_slab_atom_Å": 0.19, "structure_Å": "Mo1 0.00 0.00 0.81; C2 -0.18 -0.31 5.00; H3 -0.53 0.72 5.17; H4 -1.07 -0.91 4.73; H5 0.26 -0.72 5.92; C6 0.77 -0.34 3.83; O7 0.41 0.35 2.81; C8 1.97 -1.08 3.94; H9 2.13 -1.57 4.89; C10 2.99 -1.23 3.01; C11 4.25 -1.96 3.34; H12 5.11 -1.27 3.23; H13 4.24 -2.37 4.36; H14 4.41 -2.77 2.61; O15 2.93 -0.73 1.79; C16 -4.71 1.08 3.33; H17 -4.45 2.15 3.21; H18 -4.08 0.69 4.15; H19 -5.76 0.98 3.62; C20 -4.39 0.31 2.08; O21 -3.28 0.65 1.48; C22 -5.24 -0.74 1.61; H23 -6.20 -0.74 2.16; C24 -4.89 -2.23 1.36; C25 -5.20 -3.12 2.55; H26 -6.23 -2.97 2.89; H27 -5.07 -4.18 2.26; H28 -4.50 -2.89 3.37; O29 -3.64 -2.50 0.83; O30 0.09 -1.98 1.52; O31 1.08 1.70 0.34; O32 -5.90 -2.56 0.26; Mo(s) 1.60 0.42 -1.40; Mo(s) -0.85 -0.96 -1.48; Mo(s) -2.77 0.65 -0.59; Mo(s) -0.62 2.17 -0.73; Mo(s) -0.68 -3.14 0.15; Mo(s) 1.68 -1.77 0.13; Mo(s) 4.12 -0.41 0.09; Mo(s) -5.25 -0.64 -0.72; Mo(s) -3.16 -2.29 -1.38; Mo(s) -3.02 -4.50 0.02; Mo(s) 1.90 3.32 -0.66; Mo(s) -5.56 -3.72 -1.48; Mo(s) -7.70 -2.00 -0.70"}}, "notes": ["Whatever has over nine atoms other than H is in a wider cell than the rest. Each energy is taken against its own cell's clean slab."], "run_times": ["a search for a fragment's poses with the learned potential PET-MAD (130 atoms): 2,681 s on 16 vCPUs (Intel Xeon).", "a search for a step's saddles with the learned potential PET-MAD, 3 runs (131 atoms): 5,708 to 8,158 s each on 16 vCPUs (Intel Xeon).", "rev-vdW-DF2 search for a saddle and its ends in our DFT code, with the learned potential PET-MAD choosing the steps, 3 runs (131 atoms): 1,127 to 10,583 s each on 16 vCPUs (AMD EPYC, Intel Xeon).", "rev-vdW-DF2 relaxation of a slab in our DFT code (99 atoms): 82 s on 16 vCPUs (AMD EPYC).", "rev-vdW-DF2 single point on a slab in our DFT code, with a search for lower electronic states, 3 runs (99 to 131 atoms): 55 to 2,072 s each on 16 vCPUs (AMD EPYC, AMD EPYC 9755).", "r²SCAN+rVV10 single point on a slab in our DFT code, with a search for lower electronic states, 2 runs (99 to 131 atoms): 239 to 728 s each on 16 vCPUs (AMD EPYC, AMD EPYC 9755).", "optB88-vdW single point on a slab in our DFT code, with a search for lower electronic states, 2 runs (99 to 131 atoms): 105 to 337 s each on 16 vCPUs (AMD EPYC, AMD EPYC 9755).", "RPBE single point on a slab in our DFT code, with a search for lower electronic states, 2 runs (99 to 131 atoms): 40 to 160 s each on 16 vCPUs (AMD EPYC, AMD EPYC 9755).", "searches for saddles and their ends with a learned potential, and not DFT (131 atoms): 65 s on one shared H100.", "rev-vdW-DF2 force constants of an adsorbate by finite differences in our DFT code, 6 runs (131 atoms): 2,730 to 3,696 s each on 16 vCPUs (AMD EPYC 9755)."]}